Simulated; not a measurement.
{"material": "amorphous HfO₂", "defect": "Hf vacancy", "method": "These results are calculated by density functional theory, in the hybrid HSE06 unless a key names another functional. The film is modelled by 6 periodic cells, with no surface, which were chosen from 12 for a low energy and a wide gap. First the learned potential PET-MAD-S 1.6 quenched them from the melt at about 70 K/ps, with springs to keep hot anions from pairing. r²SCAN then aged each by keeping whichever of over 100 local disturbances lowered it, and r²SCAN+rVV10 relaxed it to zero stress. Plain r²SCAN then relaxed its atoms once more. Each site is a random Hf atom of a cell. The film only relaxes about the defect, and isn't melted or annealed with it. The search can move the defect by a bond or more, and to another place at each charge. Our plane-wave PAW DFT code relaxed each charge at fixed volume and spin, first in r²SCAN (500 eV) from distorted starts and from the neighbouring charges' structures, and then in HSE06 (450 eV) from the best of those, at Γ. Spin–orbit coupling and zero-point motion are left out. Charged cells have Kumagai and Oba's correction, and vertical levels that of Gake et al., both in our own code, with the film's dielectric constants from perturbation theory in r²SCAN, at Γ in one to three of its cells.", "known_error": "In our tests, mostly on vacancies, H and main-group guests in oxides and nitrides, a site's thermodynamic level in HSE06 moved by 0.05 eV in VASP at the same structures (root mean square), by 0.2 in a cell four times as large, and by 0.2 with 60% more starts, which moved a mean of six sites by 0.1. Most hardly moved, and a few by 1 eV or more. Those starts moved HSE06's vertical levels by 0.4 eV, and formation energies in both HSE06 and r²SCAN by 0.2, apart from two sites in Si₃N₄. Where we compared them, HSE06's gaps of such cells lay from about 1.5 eV under measured ones (SiO₂ and AlN) to about 1 over (Nb₂O₅), so whether a level near an edge is in a real film's gap isn't settled.", "check_against_measurements": "In HSE06, eleven vertical levels in amorphous oxides were 0.9 eV from measured absorption, photoemission and detrapping energies (root mean square), which misses our bar of 0.6, though an absorption also has the attraction that these leave out. The error in a change was 1.2 eV, against 2.1 for predicting none. HSE06's thermodynamic levels in two silicate glasses failed against redox potentials in melts: under 80% of pairs were in order, and changes were worse than predicting none. A melt compensates each charge and these cells don't, and the errors follow the defect's charge, by about 1 eV for each unit.", "warnings": [], "definitions": "A level is the Fermi level at which two relaxed charges are equal in energy, whatever barrier lies between them. A vertical level keeps the atoms of its first charge, and has no attraction between electron and hole. Each method's edges are its own highest filled and lowest empty levels of the same cell with nothing added. They can be tail states, and they and the film's own traps can lie on the miscoordinated atoms that a fast quench leaves. U is the level at which a charge gains an electron less that at which it loses one. It is given only at sites where every carrier is on or beside the defect, so its mean needn't be the difference of the mean levels. A carrier counts as spread if under about half of it lies in a sphere of 15 atoms' volume. So small a cell can't hold a shallow, hydrogen-like state. A state with no unpaired electron is spin-restricted. Each method has its own state of each charge, which is the lowest that it found, except that one with a spread carrier has to be 0.7 eV lower to count, and one with a carrier trapped elsewhere 0.5 eV. Charges that weren't tried can be lower, as the film itself can trap further carriers. A bond is any contact within 0.45 Å of the covalent radii's sum that no third atom bridges at over 80°. Formation energies have the Fermi level at the method's own valence edge, and exchange atoms with hcp Hf. They leave out what the glass itself gained, where undoing the defect shows a gain.", "charges_tried": ["−2", "−3", "−4"], "sites": 6, "levels": [{"charges": "−2/−3", "above_valence_edge_in_hse06_ev": {"mean": 2.51, "standard_deviation": 0.24, "sites": 6}, "below_conduction_edge_in_hse06_ev": {"mean": 3.1, "standard_deviation": 0.28, "sites": 6}, "above_valence_edge_by_site_in_hse06_ev": [2.18, 2.69, 2.37, 2.5, 2.85, 2.49], "above_valence_edge_where_all_carriers_are_on_or_beside_the_defect_in_hse06_ev": {"mean": 2.54, "standard_deviation": 0.25, "sites": 5}, "above_valence_edge_in_r2scan_ev": {"mean": 1.53, "standard_deviation": 0.2, "sites": 6}, "notes_on_hse06": ["At 1 of the 6 sites a carrier lies mainly on the film's atoms beyond the defect's first neighbours at charge −2, in a trap that the film has anyway or that the defect made, or the defect has moved."]}, {"charges": "−3/−4", "above_valence_edge_in_hse06_ev": {"mean": 1.75, "standard_deviation": 0.11, "sites": 6}, "below_conduction_edge_in_hse06_ev": {"mean": 3.87, "standard_deviation": 0.2, "sites": 6}, "above_valence_edge_by_site_in_hse06_ev": [1.76, 1.89, 1.6, 1.64, 1.83, 1.76], "above_valence_edge_in_r2scan_ev": {"mean": 1.03, "standard_deviation": 0.13, "sites": 6}}, {"charges": "−2/−4", "above_valence_edge_in_hse06_ev": {"mean": 2.13, "standard_deviation": 0.16, "sites": 6}, "below_conduction_edge_in_hse06_ev": {"mean": 3.49, "standard_deviation": 0.22, "sites": 6}, "above_valence_edge_by_site_in_hse06_ev": [1.97, 2.29, 1.98, 2.07, 2.34, 2.13], "above_valence_edge_where_all_carriers_are_on_or_beside_the_defect_in_hse06_ev": {"mean": 2.16, "standard_deviation": 0.15, "sites": 5}, "above_valence_edge_in_r2scan_ev": {"mean": 1.28, "standard_deviation": 0.15, "sites": 6}, "notes_on_hse06": ["At 1 of the 6 sites a carrier lies mainly on the film's atoms beyond the defect's first neighbours at charge −2, in a trap that the film has anyway or that the defect made, or the defect has moved."]}], "vertical_levels": [{"from_charge": "−2", "to_charge": "−3", "above_valence_edge_in_hse06_ev": {"mean": 6.12, "sites": 1}, "below_conduction_edge_in_hse06_ev": {"mean": -0.49, "sites": 1}, "above_valence_edge_by_site_in_hse06_ev": [6.12, null, null, null, null, null], "notes_on_hse06": ["At 1 of the 6 sites it lies within the conduction band.", "At 5 of the 6 sites there is no value, as a carrier lay away from the defect, the orbital nearest the gap wasn't the defect's, the changed state wasn't found on it, or a calculation failed. The mean leaves such sites out."]}, {"from_charge": "−3", "to_charge": "−4", "above_valence_edge_in_hse06_ev": {"mean": 3.67, "standard_deviation": 0.25, "sites": 6}, "below_conduction_edge_in_hse06_ev": {"mean": 1.94, "standard_deviation": 0.21, "sites": 6}, "above_valence_edge_by_site_in_hse06_ev": [3.39, 3.47, 3.7, 3.54, 4.04, 3.9]}, {"from_charge": "−4", "to_charge": "−3", "above_valence_edge_in_hse06_ev": {"mean": 0.58, "standard_deviation": 0.14, "sites": 2}, "below_conduction_edge_in_hse06_ev": {"mean": 4.95, "standard_deviation": 0.28, "sites": 2}, "above_valence_edge_by_site_in_hse06_ev": [0.49, 0.68, null, null, null, null], "notes_on_hse06": ["At 4 of the 6 sites there is no value, as a carrier lay away from the defect, the orbital nearest the gap wasn't the defect's, the changed state wasn't found on it, or a calculation failed. The mean leaves such sites out."]}], "u_by_charge_in_hse06_ev": {"−3": {"mean": -0.76, "standard_deviation": 0.22, "sites": 5}}, "states_in_hse06": [{"charge": "−2", "sites_by_where_its_carriers_lie": {"on or beside the defect": 5, "some trapped elsewhere in the film": 1}, "sites_where_it_is_the_lowest_of_the_charges_tried_somewhere_in_the_gap": 6, "sites_by_unpaired_electrons": {"0": 6}, "sites_with_a_new_bond_between_anions": {"O–O": 6}, "formation_energy_in_r2scan_ev": {"mean": 14.78, "standard_deviation": 1.03, "sites": 6}}, {"charge": "−3", "sites_by_where_its_carriers_lie": {"on or beside the defect": 6}, "sites_where_it_is_the_lowest_of_the_charges_tried_somewhere_in_the_gap": 0, "sites_by_unpaired_electrons": {"1": 6}, "sites_by_element_with_most_spin": {"O": 6}, "formation_energy_in_r2scan_ev": {"mean": 16.31, "standard_deviation": 0.89, "sites": 6}}, {"charge": "−4", "sites_where_it_is_the_lowest_of_the_charges_tried_somewhere_in_the_gap": 6, "sites_by_unpaired_electrons": {"0": 6}, "formation_energy_in_r2scan_ev": {"mean": 17.34, "standard_deviation": 0.86, "sites": 6}}], "film": {"cells": 6, "atoms_in_a_cell": {"Hf": 36, "O": 72}, "atoms_of_all_its_cells_by_number_of_bonds_in_r2scan": {"Hf": {"5": 4, "6": 77, "7": 113, "8": 20, "9": 2}, "O": {"2": 9, "3": 265, "4": 152, "5": 6}}, "density_in_r2scan_rvv10_g_per_cm3": 9.64, "static_dielectric_constant_in_r2scan": 19.14, "electronic_dielectric_constant_in_r2scan": 4.52, "gap_in_hse06_ev": 5.62, "gap_in_r2scan_ev": 4.49, "cells_found_to_trap_one_hole_stably_with_nothing_added_in_hse06": "6 of 6", "level_of_that_hole_above_valence_edge_in_hse06_ev": {"mean": 1.0, "standard_deviation": 0.14, "sites": 6}, "cells_found_to_trap_one_electron_stably_with_nothing_added_in_hse06": "5 of 5", "level_of_that_electron_above_valence_edge_in_hse06_ev": {"mean": 5.04, "standard_deviation": 0.13, "sites": 5}}, "run_times": ["a batch of r²SCAN relaxations in our DFT code, 103 runs (107 to 108 atoms): 16 to 968 s each on 16 vCPUs (AMD EPYC).", "a batch of HSE06 relaxations in our DFT code, 42 runs (107 to 108 atoms): 56 to 1,714 s each on 16 vCPUs (AMD EPYC).", "a batch of HSE06 single points in our DFT code, 6 runs (107 atoms): 46 to 339 s each on 16 vCPUs (AMD EPYC)."]}